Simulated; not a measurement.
{"formula": "MgWO4", "space_group": "P2/c", "property": "the formation energy and the cohesive energy", "method": {"name": "the RPA on formation and cohesion, starting from the crystal as relaxed in r²SCAN", "program": "VASP 6.6.1", "as_run": ["VASP calculated the energy by the RPA, with exact exchange, on r²SCAN's orbitals, for the structure that r²SCAN relaxed, and moved no atom."], "by_quantity": ["formation energy, cohesive energy: RPA"], "in_general": "Exact exchange plus correlation in the random-phase approximation (RPA), on r²SCAN's orbitals, for the relaxed crystal, its elements and most free atoms, without vibrations. It takes metals and magnets. In our tests it missed 41 measured formation enthalpies by 0.05 eV per atom on average, and r²SCAN by 0.07. Twelve light insulators' cohesive energies were 0.1 to 0.4 eV per atom below the measurements in Goldzak et al. (2022). VASP gives the exchange and correlation energies. In a second check, our DFT code repeats them for the crystal and most elements, but no free atom. Our own scripts combine and extrapolate runs with several cutoffs, k-meshes, boxes and frozen cores.", "caveats": ["The error is judged from the changes with the k-mesh and from tests against a second program. The cohesive energy's error also has an allowance for the free atoms, which is largest, and partly a guess, for an open d shell. Both errors leave out the RPA's own error.", "The RPA's orbitals, r²SCAN's and not PBEsol's, were chosen here partly because they matched measured energies and volumes slightly better, in tests that may have included this crystal."]}, "notes": ["VASP calculated the energy by the RPA, with exact exchange, on r²SCAN's orbitals, for the structure that r²SCAN relaxed, and moved no atom.", "The error is judged from the changes with the k-mesh and from tests against a second program. The cohesive energy's error also has an allowance for the free atoms, which is largest, and partly a guess, for an open d shell. Both errors leave out the RPA's own error. The calculations went as far as 36 k-points for MgWO₄."], "structure": {"cell": {"a": 4.685, "b": 5.687, "c": 4.923, "beta": 90.5}, "sites": [["Mg", "2e", 0, 0.1712, 0.25], ["W", "2f", 0.5, 0.6827, 0.25], ["O", "4g", 0.243, 0.1229, 0.5995], ["O", "4g", 0.284, 0.3925, 0.0634]], "relaxed_in": "r²SCAN", "starting_structure": "a measured one from the Crystallography Open Database"}, "values": {"formation_energy_by_the_RPA_in_eV_per_atom": -2.59, "cohesive_energy_by_the_RPA_in_eV_per_atom": 5.86}, "notes_on_the_results": {"notes": ["Formation energy by the RPA: −2.59 ± 0.03 eV per atom, from hcp Mg (space group P6_3/mmc), bcc W (space group Im-3m) and O₂ molecules, whose energies were found beforehand. Solid Mg and W are as r²SCAN+rVV10 relaxed them.", "r²SCAN itself gives a formation energy of −2.655 eV per atom.", "Cohesive energy by the RPA: 5.86 ± 0.05 eV per atom, from free atoms, without zero-point motion. For comparison, it gives 1.37 for hcp Mg, 8.43 for bcc W and 2.46 for O₂ molecules, in eV per atom.", "r²SCAN itself gives a cohesive energy of 6.16 eV per atom. On the same structure as the RPA, exact exchange alone gives 3.2 eV per atom. All of these leave out spin–orbit coupling, which lowers a free atom of W, whose shell is open. That alone would make a measured cohesive energy lower, by up to about 0.06 eV per atom."], "on_the_method": {"uncertainty_of_the_calculation": {"formation energy": "0.03 eV per atom", "cohesive energy": "0.05 eV per atom"}}}, "run_times": {"this_calculation": ["Choice of k-meshes: 2 s on 4 vCPUs (AMD EPYC).", "VASP, r²SCAN ground state, 4 runs (12 atoms): from 38 s (4 k-points) to 5.4 min (432 k-points) on 16 vCPUs (AMD EPYC), summing to 7.5 min.", "VASP, RPA@r²SCAN total energy with its ground state (12 atoms, 4 k-points, 540 eV cutoff, all bands, 360 eV response cutoff): 10 min on 32 vCPUs (AMD EPYC).", "VASP, RPA@r²SCAN total energy at reduced cutoffs with its ground state (12 atoms, 4 k-points, 400 eV cutoff, bands to 220 eV, 150 eV response cutoff): 1.8 min on 16 vCPUs (AMD EPYC).", "VASP, RPA@r²SCAN total energy at reduced cutoffs with its ground state, 2 runs (12 atoms, 400 eV cutoff, bands to 220 eV, 150 eV response cutoff): 7.1 min (18 k-points) and 16 min (36 k-points) on 32 vCPUs.", "Together these used 20 vCPU-hours."]}}